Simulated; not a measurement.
{"formula": "Bi4O4I3Cl", "space_group": "Amm2", "property": "orbital make-up of the electronic states", "method": {"name": "r²SCAN+rVV10, with Löwdin's projections of the states", "program": "our DFT code", "known_error": "In our tests on 61 crystals, our DFT code and VASP agreed within 0.05 eV on a centre and 1 point on a share nine times in ten, but another choice of orbitals often changes a share by 10 to 60% of itself, and typically moves a centre by 0.1 eV, or by 0.3 for an early metal's d and 0.7 for a metal's p."}, "notes": ["Our DFT code projects the states on free atoms' orbitals, made orthogonal by Löwdin's method, and our own script averages over energy, so counts and shares are approximate.", "A shell's centre is the mean energy of the middle 80% of its filled states, over all its element's atoms, and its marks are the means around their 10% and 90% points. Its count includes its share of the bonds, so a formally empty shell has one too.", "What a shell has below the lowest energy that is counted, as in the 2s bands of N, O and F, is left out, so its count can be short.", "Energies are from the valence-band top, and states are counted down to −12 eV, or −17 for Bi 6s. A shell may have gaps between its marks, so its centre is a mean and needn't be a level. Weight in a distant band can pull a mark far out, and the centre too.", "The shares of the highest filled and the lowest empty state are means over any states that are degenerate with them. Those within 0.3 eV can differ, since a flatter band nearby can outweigh that state.", "The rest of the states lies in shells that aren't named, such as most elements' outer s, or in no orbital, as between the atoms.", "These states are calculated without spin–orbit coupling, which would split Bi 6p and I 5p.", "The remaining notes are on the crystal's structure and ground state.", "The gap in r²SCAN+rVV10 is typically 20 to 30% too narrow, by our tests.", "With spin–orbit coupling a gap in r²SCAN+rVV10 is usually too narrow, so it needn't be nearer the real one than the gap without."], "values": {"filled_shells": {"Bi 6s": {"electrons_per_atom": 1.8, "centre_eV": -9.14, "lower_mark_eV": -11.0, "upper_mark_eV": -1.7}, "Bi 6p": {"electrons_per_atom": 1.5, "centre_eV": -3.99, "lower_mark_eV": -6.0, "upper_mark_eV": -1.9}, "O 2p": {"electrons_per_atom": 5.0, "centre_eV": -3.43, "lower_mark_eV": -6.6, "upper_mark_eV": -1.4}, "I 5p": {"electrons_per_atom": 5.3, "centre_eV": -1.3, "lower_mark_eV": -3.4, "upper_mark_eV": -0.4}, "Cl 3p": {"electrons_per_atom": 5.5, "centre_eV": -2.21, "lower_mark_eV": -3.9, "upper_mark_eV": -1.3}}, "shares_within_0.3_eV_of_the_valence_band_top_percent": {"I 5p": 87, "O 2p": 6, "Bi 6s": 3, "Bi 6p": 2, "Cl 3p": 1, "the rest": 1}, "shares_within_0.3_eV_of_the_conduction_band_bottom_percent": {"Bi 6p": 78, "O 2p": 2, "I 5p": 2, "the rest": 17}, "shares_of_the_highest_filled_state_percent": {"I 5p": 99, "the rest": 1}, "shares_of_the_lowest_empty_state_percent": {"Bi 6p": 80, "I 5p": 1, "O 2p": 1, "the rest": 18}}, "structure": {"cell": {"a": 3.963, "b": 7.904, "c": 18.009}, "sites": [["Bi", "2a", 0, 0, 0], ["Bi", "2a", 0, 0, 0.4986], ["Bi", "4e", 0.5, 0.2469, 0.6359], ["O", "2b", 0.5, 0, 0.0696], ["O", "2b", 0.5, 0, 0.5656], ["O", "4d", 0, 0.2507, 0.0677], ["I", "2a", 0, 0, 0.2366], ["I", "4e", 0.5, 0.2458, 0.8964], ["Cl", "2a", 0, 0, 0.7122]], "relaxed_in": "r²SCAN+rVV10", "starting_structure": "a calculated one, made by putting other elements into a structure from the Materials Project or the Crystallography Open Database and relaxing it with the learned potential PET-OMat"}, "ground_state": {"method": "r²SCAN+rVV10", "program": "our DFT code", "energy_above_hull_meV_per_atom": 12, "magnetic_order": "none"}, "run_times": {"this_property": ["Our DFT code, r²SCAN+rVV10 single point with density of states (12 atoms, 112 k-points, 896-point k-mesh for the density of states): 73 s on 16 vCPUs (Intel Xeon)."]}}